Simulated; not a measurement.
{"title": "A matched pair for the selective deposition of Si: SiH₄, with no inhibitor, on bare Si and on Si₂N₂O", "precursor": "SiH₄ [silane]", "series": ["Selective deposition: each precursor, with no inhibitor, on two surfaces. The first is bare Si(100), with buckled dimers (p(2×2)), and the second is amorphous Si₂N₂O with 1.7 NH₂, 3.4 OH and 3.4 NH per nm²", "Selective deposition: SiH₄ [silane], with no inhibitor, on two surfaces. The first is bare Si(100), with buckled dimers (p(2×2)), and the second is each member in turn"], "method": "Plane-wave PAW DFT, on periodic slabs. Learned potentials quenched any glass and proposed the poses and paths, and r²SCAN+rVV10 refined the lowest, so it gives the structures, bond lengths and charges. The other functionals' energies are single points on those structures, with hybrids only where the slab has a gap. A lower pose or path may exist, and only a few sorts of first reaction were searched.", "known_errors": "Such calculations failed our test of whether they predict a measured selectivity. A kinetic rule, which we fixed beforehand, turned their energies into a call of growth on one surface, on the other, or with no selectivity. It was right for 22 of 50 published cases (44%), where always saying “no selectivity” is right for 25. Of the 25 selective cases it got 6 and had 3 backwards, and it called 9 of the other 25 selective. Where all the functionals agreed it was right for 19 of 38. On 24 further cases it got 11, as does that same guess. This tests the slabs, the energies and that rule together, and says nothing of any one energy's accuracy. The simpler comparisons of rates that are given here weren't tested themselves, and neither they nor the methods' agreement should be read as a forecast of whether or where a film grows. Each surface is one small, ideal patch, which is taken to stay as it is. A rate is that of the most reactive site that was found, however scarce, so a face with few such sites can seem as reactive as one with many. Steps, grain boundaries, dirt, later reactions, the precursor's decomposition in the gas and the growth of nuclei are left out, so a ratio of first steps' rates isn't a film's selectivity. This method's transition states missed our check against measurements: r²SCAN+rVV10 put 18 of 19, mostly of small molecules on silicon and metals, lower against the gas than experiments do, and was off by 0.38 eV on average (76% of their mean size, or 3.7 decades in a rate at 250 °C), and rev-vdW-DF2 by 0.30 eV (59%). A second check judged r²SCAN+rVV10's mean errors by pass marks that we fixed beforehand. Its measurements are mostly of small molecules, and its desorptions mostly of weakly bound ones, near 200 K. The 55 free-energy barriers to desorption from metals were 22% off, mostly too high, which passes, but is no better than guessing one value for all (rev-vdW-DF2 was 30% off, mostly too low, and misses). Without Au and Ag r²SCAN+rVV10's error is 32%, which would miss. The 31 on bare oxides and graphite were 18% off, which passes (rev-vdW-DF2 was 29% off, and misses). The 20 prefactors of desorption were 1.5 decades off, mostly too high, which only just passes, but is no better than guessing one value for all. The 16 free-energy barriers to a first reaction on metals were 26% off, mostly too low, which misses (rev-vdW-DF2 was 26% off, mostly too low, and misses). The 14 free-energy barriers to a layer's decomposition on metals were 51% off, mostly too high, which misses, and is no better than guessing one value for all (rev-vdW-DF2 was 50% off, and misses). The worst was four times too high, in a perfect layer that left its fragments no free site, and 3 more layers gave no value. The 10 chances that a precursor reacts at a collision were 4.2 decades off, too high in 8, which misses, and is no better than guessing one value for all (rev-vdW-DF2 was 4.0 decades off, too high in 8, and misses). About half of those references are our estimates from the dose that saturates a face, whereas the calculation is for its best site. The 12 chances that H₂ or CH₄ reacts at a collision with a metal were 1.6 decades off, too high in 12, which passes (rev-vdW-DF2 was 1.0 decades off, too high in 10, and passes). The 43 full layers' densities were 27% off, which misses. On metals the outcome was right for 42 of 43 molecules that react on heating, and 18 of 27 that leave whole, which misses. Another 5 of its slowest cases hadn't ended. No rate was checked for a precursor of Mo, Ru or Hf, on a native oxide, or for any precursor on a layer. The Si₂N₂O slab isn't in its lowest form. The values here count from the slab as it was prepared, unless they say otherwise.", "definitions": "Energies are electronic ones, in eV, with no zero-point term. A binding energy, a top and a reaction energy count from the surface and the molecule apart, and are negative where they lie lower. A reaction's top is its highest saddle, or what stands in for one, and its products may lie higher still. Its barrier is that top above the whole molecule's bound state, as it's given. No barrier was searched between that state and the gas or a path's start, so the desorption barrier is taken as the binding's size. A reaction's values are those of the site where its path was followed, and its product may lie lower at another. A table of the fastest reaction's rates takes each method's own fastest at each temperature. A star marks what is bound to the surface, and ·H a molecule or ligand that has taken up a hydrogen.", "rates": {"about": "Rates are by transition-state theory, from each named method's energies on r²SCAN+rVV10's structures, with a value for each temperature. The spread is the range of the methods' logarithms. rev-vdW-DF2 and optB88-vdW are close kin, so their agreement shows little. Gases are ideal, with their translation, rigid rotation, symmetry number and spin. Calculated vibrations are r²SCAN+rVV10's harmonic ones, of the whole molecule and of the surface's light atoms that it engages. A small imaginary one counts as real, and any under 50 cm⁻¹ is raised to that. Estimated vibrations come from a rule of ours, which turns a gas's rigid motions into soft vibrations and is fitted to calculated ones, so their prefactors are only typical ones. On 919 calculated states, most of them outside that fit, it misses the free energy's thermal part by 12% on average (about 13-fold in a rate at 280 °C), and by far more with bulky ligands, so it's shifted to match a like calculated state where there is one. Every site is taken to cover 0.2 nm², to match the calculated one, to ignore its neighbours and to trap each molecule that strikes it while it's empty. Desorption follows from that by detailed balance. “At once” marks a constant over kT/h, about 10¹³ s⁻¹, where this theory fails and no spread is given. A reaction's rate is how fast an unreacted site is converted for good, if that were its only reaction. A product can fall back until its by-product leaves, or until a further step uses it up, which is assumed to take a second. Only the time that a site spends unreacted is counted, so a rate can exceed that step's. The rate includes the wait for a molecule, so it can't exceed the collisions, and methods that all reach that limit may still differ on the barrier. Tunnelling, other conformers and a weakly bound molecule's free gliding are left out, so the spread isn't the whole error. These are single steps on an ideal face, and not rates of growth.", "celsius": [400, 500, 600], "pressures_Pa": {"precursor": 10}}, "surfaces": {"bare Si": {"is": "bare Si(100), with buckled dimers (p(2×2))", "note": "The p(2×2) buckling stands in for the real face's closely related c(4×2).", "slab's_band_edges_from_the_vacuum_eV": {"r²SCAN+rVV10": {"highest_filled": -5.35, "lowest_empty": -4.9}, "HSE06-D3(BJ)": {"highest_filled": -5.51, "lowest_empty": -4.7}}}, "Si₂N₂O": {"is": "amorphous Si₂N₂O with 1.7 NH₂, 3.4 OH and 3.4 NH per nm²", "note": "This is one patch of 1.2 nm² of one glass, whose sites differ from each other and from other patches'. Its top has tetrahedra that share an edge, which may be unusually reactive.", "slab's_band_edges_from_the_vacuum_eV": {"r²SCAN+rVV10": {"highest_filled": -5.58, "lowest_empty": -1.13}, "HSE06-D3(BJ)": {"highest_filled": -6.24, "lowest_empty": -1.03}}}}, "precursor_on_the_clean_surfaces": {"bare Si": {"cell": "1.18 nm², 72 atoms before the gas, 2×2 k-points and 510 eV", "doubts": ["Scissions were searched for within a row of dimers. One across the trough between two rows is given only if a pose fell that way, and its top might be lower, as one molecule's was by 0.25 eV."], "whole_molecule": {"held_by": "one of its H, which bridges to the face's Si", "shortest_distances_Å": {"its H to the face's Si": 1.81}, "its_most_stretched_bond": "Si–H, by 6%", "binding_energy_eV": {"r²SCAN+rVV10": -0.43, "rev-vdW-DF2": -0.39, "optB88-vdW": -0.42, "HSE06-D3(BJ)": -0.57, "spread": "0.18 eV (42%)"}, "vibrations": "calculated", "desorption": {"log10_prefactor_per_second_at_500_C": 14.4, "log10_rate_constant_per_second": {"r²SCAN+rVV10": [12.2, 12.5, 12.7], "rev-vdW-DF2": [12.6, 12.8, 13.0], "optB88-vdW": [12.3, 12.6, 12.8], "HSE06-D3(BJ)": [11.2, 11.6, 11.9], "spread": [1.4, 1.2, 1.1]}}}, "fastest_reaction_by_r²SCAN+rVV10_at_500_C": {"equation": "SiH₄ → SiH₃* + H* (one of its paths)", "sort": "scission of its Si–H bond", "lengths_at_its_top_Å": {"Si–H, parting": 1.71, "Si–Si, forming": 2.8, "H–Si, forming": 1.61}, "barrier_eV": {"r²SCAN+rVV10": 0.25, "rev-vdW-DF2": 0.32, "optB88-vdW": 0.36, "HSE06-D3(BJ)": 0.32, "spread": "0.11 eV (44%)"}, "top_eV": {"r²SCAN+rVV10": -0.19, "rev-vdW-DF2": -0.06, "optB88-vdW": -0.06, "HSE06-D3(BJ)": -0.25, "spread": "0.19 eV (100%)"}, "reaction_energy_eV": {"r²SCAN+rVV10": -2.23, "rev-vdW-DF2": -1.99, "optB88-vdW": -2.07, "HSE06-D3(BJ)": -2.28, "spread": "0.29 eV (13%)"}, "vibrations": "calculated", "log10_prefactor_per_second_at_500_C": 12.2}, "log10_rate_of_the_fastest_reaction_per_site_per_second": {"r²SCAN+rVV10": [2.8, 2.6, 1.7], "rev-vdW-DF2": [1.9, 1.6, 0.4], "optB88-vdW": [1.9, 1.8, 0.8], "HSE06-D3(BJ)": [3.2, 3.0, 2.0], "spread": [1.3, 1.4, 1.6]}, "other_reactions": [{"equation": "SiH₄ → SiH₃* + H* (one of its paths)", "doubts": ["Some of these results are doubtful; see the notes after them."], "r²SCAN+rVV10": {"top_eV": 0.1, "reaction_energy_eV": -2.14}, "notes_on_the_results": {"doubts": ["Its reaction energy is that of a lower form of the product, to which no way was calculated."]}}]}, "Si₂N₂O": {"cell": "1.18 nm², 115 atoms before the gas, 1×1 k-points and 540 eV", "whole_molecule": {"held_by": "no bond or hydrogen bond, going by distances", "shortest_distances_Å": {"its H to the face's H": 2.2}, "bader_charge_of_the_bound_molecule_e": 0.01, "binding_energy_eV": {"r²SCAN+rVV10": -0.3, "rev-vdW-DF2": -0.25, "optB88-vdW": -0.35, "HSE06-D3(BJ)": -0.35, "ωB97M-V": -0.34, "spread": "0.10 eV (33%)"}, "vibrations": "calculated", "desorption": {"log10_prefactor_per_second_at_500_C": 13.9, "log10_rate_constant_per_second": {"r²SCAN+rVV10": [12.9, 13.0, 13.1], "rev-vdW-DF2": ["at once", "at once", "at once"], "optB88-vdW": [12.6, 12.7, 12.9], "HSE06-D3(BJ)": [12.5, 12.7, 12.8], "ωB97M-V": [12.6, 12.8, 12.9]}}}, "fastest_reaction_by_r²SCAN+rVV10_at_500_C": {"equation": "O–H* + SiH₄ → O–SiH₃* + H₂", "sort": "exchange of its H with the face's O–H", "lengths_at_its_top_Å": {"O–H, parting": 1.07, "Si–H, parting": 1.83, "H–H, forming": 1.27, "Si–O, forming": 1.79}, "barrier_eV": {"r²SCAN+rVV10": 1.39, "rev-vdW-DF2": 1.35, "optB88-vdW": 1.41, "HSE06-D3(BJ)": 1.38, "ωB97M-V": 1.54, "spread": "0.19 eV (14%)"}, "top_eV": {"r²SCAN+rVV10": 1.08, "rev-vdW-DF2": 1.1, "optB88-vdW": 1.06, "HSE06-D3(BJ)": 1.03, "ωB97M-V": 1.2, "spread": "0.17 eV (16%)"}, "reaction_energy_with_the_by_product_in_the_gas_eV": {"r²SCAN+rVV10": -1.01, "rev-vdW-DF2": -0.95, "optB88-vdW": -1.07, "HSE06-D3(BJ)": -1.0, "ωB97M-V": -1.0, "spread": "0.12 eV (12%)"}, "desorption_barrier_of_the_by_product_eV": "The products lie under 0.1 eV higher apart than where the path ended, which may be a strained state.", "vibrations": "calculated", "log10_prefactor_per_second_at_500_C": 11.6}, "log10_rate_of_the_fastest_reaction_per_site_per_second": {"r²SCAN+rVV10": [-6.3, -5.2, -4.4], "rev-vdW-DF2": [-6.4, -5.3, -4.5], "optB88-vdW": [-6.1, -5.1, -4.2], "HSE06-D3(BJ)": [-5.9, -4.9, -4.1], "ωB97M-V": [-7.1, -6.0, -5.1], "spread": [1.2, 1.1, 1.0]}, "other_reactions": [{"equation": "N–H* + SiH₄ → N–SiH₃* + H₂", "r²SCAN+rVV10": {"top_eV": 1.23, "reaction_energy_with_the_by_product_in_the_gas_eV": -0.45}}]}}, "comparison": {"about": "These are calculated steps on ideal slabs, and no forecast of whether or where a film grows, even where the methods agree. A rule that we built on such steps called 22 of 50 published cases of selective deposition rightly (44%), where always saying “no selectivity” gets 25. What follows comes from the same states as the rates above. The precursor's uptake is how often an empty site gains it for at least a second. Where the bound molecule stays that long, every collision is assumed to count, less any that a calculated saddle before that state turns back. Otherwise it's the collisions times the chance of its likeliest reaction that leaves its central atom there. It has a range where a product can fall back or carry that atom off, or where the whole molecule, if it ignored its neighbours, would fill most sites but leaves within a second, as the further step that uses that state up takes a second or no time. Where r²SCAN+rVV10 has a by-product leave within that second, its calculated exit is the further step, and gives no range.", "log10_of_the_precursor's_uptake_on_bare Si_over_that_on_Si₂N₂O": {"r²SCAN+rVV10": [9.1, 7.8, 6.1], "rev-vdW-DF2": [8.3, 6.9, "4.9 to 6.4"], "optB88-vdW": [8.0, 6.8, "5.1 to 6.2"], "HSE06-D3(BJ)": [9.1, 7.9, 6.1], "spread": [1.1, 1.1, 1.2]}, "at_500_C": "By r²SCAN+rVV10, on bare Si the precursor is taken up by reacting (SiH₄ → SiH₃* + H* (one of its paths)), at about 10^3 s⁻¹. On Si₂N₂O the precursor is taken up by reacting (O–H* + SiH₄ → O–SiH₃* + H₂), at about 10^-5 s⁻¹. Its calculated uptake is at least tenfold faster on bare Si by all 4 methods."}, "run_times": {"about": "Measured hours of all the calculations that this pair draws on, most of which other records share. A card is a GPU.", "programs": ["dft", "dft", "PET-MAD-S 1.6.0", "simple-dftd3 1.7"], "r²SCAN+rVV10": {"core_hours": 79.93}, "rev-vdW-DF2": {"core_hours": 5.11}, "optB88-vdW": {"core_hours": 5.82}, "HSE06-D3(BJ)": {"core_hours": 16.2}, "ωB97M-V": {"core_hours": 26.26, "card_hours": 0.01}, "searches, and other runs": {"core_hours": 59.75, "card_hours": 0.07}}}